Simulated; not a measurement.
{"step": "WOI2* → WI2* + O*", "face": "tetragonal WSi₂(112)", "about": "Part of a network of reactions for the thermal atomic layer deposition of WSi2 on itself. The slab was cut from the crystal at rev-vdW-DF2's lattice (a = 3.226, c = 7.858 Å), and is 8.4 Å thick, with its lowest 57% of atoms held and Si outermost. In rev-vdW-DF2 it had the lowest surface energy of 19 endings of 9 low-index faces that aren't polar, each in its smallest cell, at chemical potentials midway between those of the film's equilibria with its two neighbouring solids. In rev-vdW-DF2's tests of this slab with Cl, CO and an adatom, a finer k-mesh than the energies' moved an energy of adsorption by up to 0.005 eV (0.3%), a wider cell (where the site was the same) by 0.04 eV (2.4%), and more held layers by 0.09 eV (5.5%), where the percentages are of those energies' mean size. Its outer atoms shift off their symmetric places, in patterns that lie within 0.02 eV a cell of one another. The film is taken to be this form of the crystal, though it may grow in another, or be amorphous.", "method": "Plane-wave PAW DFT in our DFT code. rev-vdW-DF2 made the structures and vibrations, from starts that learned potentials proposed, and r²SCAN+rVV10, optB88-vdW and RPBE are single points on those structures. optB88-vdW is close kin to rev-vdW-DF2, so their agreement shows little, and RPBE has no dispersion, so it binds large fragments too weakly. A star marks what is adsorbed. Each fragment is alone in its cell on a clean face, where a film that grows is crowded and rough. Energies are electronic, with no zero-point energy unless they say so. The slab is W24Si60, with its lowest 48 atoms held, in a cell of 1.24 nm² by 25 Å, with a dipole correction. Its k-mesh is 2×2 shifted for structures and 3×3 for energies, which are extrapolated from a Gaussian smearing of 0.2 eV. Each energy had a search for lower electronic states. rev-vdW-DF2's also tested for a magnet, and the other methods have spin only where it found one. Wavenumbers are with the slab held still, so by the reduced mass the stretch of a bond to one of its atoms is too low, by up to about half where that atom is much the lighter. Reactants and products are each at their lowest found, and apart, from runs that aren't among those timed here. Atoms count as bonded within 1.22 times the sum of their covalent radii plus 0.1 Å, and hollows of different stacking aren't told apart.", "search": "The learned potential PET-MAD began 18 scans and 40 guesses with the bonds half made, and refined the lowest, which it also tried at 24 other places. Another learned potential climbed from 32 copies of the lowest tops. DFT tried 3 of the lowest paths, and a lower one may exist. Moves between sites and conformers are taken to be faster than the step. One calculator jumped between all these structures, which is the likely cause of any warning on its trajectory's energy.", "known_errors": ["Against 15 barriers of small molecules on Ru, Rh, Ir and NiAl, derived from measurements (three are those of functionals that match molecular beams, one of them RPBE), the mean absolute error was 0.41 eV (46% of the mean size) in rev-vdW-DF2, 0.50 (55%) in r²SCAN+rVV10, 0.35 (39%) in optB88-vdW and 0.16 (18%) in RPBE. On average rev-vdW-DF2 put the 7 from the gas 0.56 eV (77%) too low, the 5 splittings on the surface 0.29 eV (31%) too low and the 3 recombinations 0.28 eV (22%) too high. In rev-vdW-DF2, 29 differences between them of over 0.2 eV (0.87 on average) were 58% off, and 86% had the right sign. So rev-vdW-DF2 missed our pass mark (0.2 eV and 25%, with differences under 50% off and 85% right in sign). RPBE met it. Trends between faces are barely tested. No measured case had a halogen, a precursor or a large ligand, or was on Mo or a silicide.", "In all 26 whole reactions that were checked against tabulated enthalpies (of metal halides, carbonyls and RuO₄), all four methods put the way from the gaseous precursor to the film too far uphill, by a mean 1.6 to 1.9 eV a molecule (47% to 57% of the mean size). Their spread doesn't show this error, and how it's shared among the steps is unknown.", "A random 162 steps were searched again on PET-MAD alone, about three times as hard and from another seed. In rev-vdW-DF2 its top was over 0.1 eV lower (about 14% of a typical barrier) in 24, and that much higher in 11. Only 10 of the lower ones were converged saddles that lead to the products, and those were at most 0.5 eV lower.", "As a test of the program alone, VASP made r²SCAN+rVV10 single points on the same structures for 1099 steps of smaller fragments without spin. Its barriers differed from our DFT code's by a mean 0.004 eV (0.6% of their mean size), and by at most 0.03."], "outcome": "The top is a saddle that was converged on DFT's forces, with a negative curvature along its mode. DFT relaxations from its two sides gave the structures before and after it. Those could stop at 0.05 eV/Å, so either may be a shelf and no true minimum.", "top_above_the_reactants_eV": {"rev-vdW-DF2": 0.56, "r²SCAN+rVV10": 0.6, "optB88-vdW": 0.58, "RPBE": 0.47, "range": "0.13 eV, 24% of their mean size (0.04 eV without RPBE)"}, "reaction_energy_eV": {"rev-vdW-DF2": -0.45, "r²SCAN+rVV10": -0.68, "optB88-vdW": -0.41, "RPBE": -0.63, "range": "0.27 eV, 50% of their mean size (0.27 eV without RPBE)", "signs": "agree"}, "rates": {"about": "By transition-state theory, at kT/h over the highest in free energy of the top and the two sides, with no tunnelling, diffusion or count of equivalent paths. Where two fragments meet, a constant is per site, and is to be multiplied by both coverages. The adsorbate's atoms vibrate harmonically on a rigid slab, with imaginary modes and those under 50 cm⁻¹ raised to that, which understates the entropy of what is loosely bound.", "°C": [200, 300, 400], "forward": {"rev-vdW-DF2_zero_point_change_to_the_top_eV": -0.02, "rev-vdW-DF2_prefactor_over_the_top_at_300_°C_per_s": "4.3e+12", "log10_rate_constant_per_s": {"rev-vdW-DF2": [6.8, 7.9, 8.6], "r²SCAN+rVV10": [6.4, 7.5, 8.3], "optB88-vdW": [6.7, 7.7, 8.5], "RPBE": [7.8, 8.6, 9.2], "range": [1.4, 1.1, 0.9], "range_without_RPBE": [0.4, 0.4, 0.3]}}, "backward": {"rev-vdW-DF2_zero_point_change_to_the_top_eV": -0.01, "rev-vdW-DF2_prefactor_over_the_top_at_300_°C_per_s": "3.0e+12", "log10_rate_constant_per_s": {"rev-vdW-DF2": [1.8, 3.7, 5.0], "r²SCAN+rVV10": [-1.0, 1.4, 3.0], "optB88-vdW": [2.1, 3.9, 5.2], "RPBE": [0.8, 2.9, 4.3], "range": [3.1, 2.5, 2.2], "range_without_RPBE": [3.1, 2.5, 2.2]}}}, "in_rev-vdW-DF2": {"apart": {"WOI2*": "W to 5 Si and 2 W; I to 1 Si (×2); O to 1 Si and 1 W", "WI2*": "W to 5 Si and 2 W; I to 1 Si (×2)", "O*": "O to 2 Si"}, "along_the_path": {"before": {"eV_against_the_top_on_the_structures_mesh": -0.57, "parting_W1–O4_Å": 2.19, "bonded": "W to 5 Si and 2 W; I to 1 Si (×2); O to 1 Si and 1 W"}, "top": {"eV_against_the_top_on_the_structures_mesh": 0.0, "parting_W1–O4_Å": 3.23, "bonded": "W to 5 Si and 2 W; I to 1 Si; O to 1 Si and 1 W"}, "after": {"eV_against_the_top_on_the_structures_mesh": -0.1, "parting_W1–O4_Å": 3.56, "bonded": "W to 5 Si and 2 W; I to 1 Si; O to 2 Si and 1 W"}}, "at_the_top": {"bonds_to_the_slab_Å": {"W1–Si(s)": [2.48, 2.51, 2.51, 2.52, 2.63], "W1–W(s)": [3.15, 3.25], "I2–Si(s)": [2.69], "O4–Si(s)": [1.66], "O4–W(s)": [2.13]}, "own_bonds_Å": {"W1–I2": 2.88, "W1–I3": 2.78}, "bader_charge_e": -1.77, "bader_charges_e": {"W1": 0.33, "I2": -0.36, "I3": -0.37, "O4": -1.37}, "work_function_eV": {"clean": 4.63, "with_it": 4.89}, "d_band_centre_of_the_bonded_atoms_when_clean_eV": -0.31, "largest_move_of_a_slab_atom_Å": 0.64, "wavenumbers_cm-1": "21 34 38 66 82 104 109 152 167 186 374 639", "structure_Å": "W1 0.00 0.00 0.73; I2 -0.28 -1.94 2.84; I3 0.57 1.93 2.65; O4 2.24 -2.32 0.48; Si(s) 0.06 -0.10 -1.79; W(s) -0.71 2.34 -1.25; W(s) 2.53 -0.91 -1.10; Si(s) 1.64 1.51 -0.42; Si(s) -1.61 -1.66 -0.52; Si(s) -2.26 0.74 0.02; Si(s) 0.59 -2.41 0.34"}}, "doubts": ["Some of these results are doubtful; see the notes after them."], "notes_on_the_results": {"doubts": ["WOI2* moves an atom of the slab by 0.93 Å, so it doesn't simply lie on the face as that was cut.", "O* moves distant atoms of the slab by up to 0.49 Å, so its energy may include a change of the face itself.", "On a rigid slab the saddle has no imaginary mode, so its lowest one is left out of the rates."]}, "run_times": ["a search for a fragment's poses with the learned potential PET-MAD (88 atoms): 493 s on 16 vCPUs (Intel Xeon).", "a search for a step's saddles with the learned potential PET-MAD (88 atoms): 531 s on 16 vCPUs (Intel Xeon).", "rev-vdW-DF2 search for a saddle and its ends in our DFT code, with the learned potential PET-MAD choosing the steps, 2 runs (88 atoms): 479 to 568 s each on 16 vCPUs (AMD EPYC, Intel Xeon).", "rev-vdW-DF2 relaxation of a slab in our DFT code (84 atoms): 26 s on 16 vCPUs (AMD EPYC).", "rev-vdW-DF2 single point on a slab in our DFT code, with a search for lower electronic states, 3 runs (84 to 88 atoms): 16 to 197 s each on 16 vCPUs (AMD EPYC).", "r²SCAN+rVV10 single point on a slab in our DFT code, with a search for lower electronic states, 2 runs (84 to 88 atoms): 82 to 246 s each on 16 vCPUs (AMD EPYC, Intel Xeon).", "optB88-vdW single point on a slab in our DFT code, with a search for lower electronic states, 2 runs (84 to 88 atoms): 29 to 35 s each on 16 vCPUs (AMD EPYC).", "RPBE single point on a slab in our DFT code, with a search for lower electronic states, 2 runs (84 to 88 atoms): 19 to 33 s each on 16 vCPUs (AMD EPYC).", "searches for saddles and their ends with a learned potential, and not DFT (88 atoms): 14 s on one shared H100.", "rev-vdW-DF2 force constants of an adsorbate by finite differences in our DFT code (88 atoms): 929 s on 16 vCPUs (Intel Xeon)."]}